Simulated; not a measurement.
{"formula": "OsSbAs", "space_group": "Pmn2_1", "property": "band gap", "method": {"name": "HSE06, without phonons or spin–orbit coupling, but for the values that name the coupling", "program": "dft", "known_error": "In our tests on 13 compounds of Ru, Rh or Os without moments, to which it gave under 2.3 eV, HSE06's gap was always wider than the measured one, by 0.35 eV on average."}, "notes": ["HSE06's band edges were sought on its k-mesh, at points where the ground state's bands lie at or near their edges, and where its own levels pointed to a narrower gap. So a place that symmetry doesn't fix is usually taken from those bands, and is only rough.", "The change that spin–orbit coupling makes to the gap is from HSE06 made self-consistent with it.", "Coordinates of k are in the reciprocal axes of the conventional cell."], "structure": {"cell": {"a": 3.147, "b": 5.694, "c": 6.468}, "sites": [["Os", "2a", 0, 0.2289, 0], ["Sb", "2a", 0, 0.4205, 0.369], ["As", "2a", 0, 0.0664, 0.6434]], "relaxed_in": "r²SCAN", "starting_structure": "a calculated one from the Alexandria database"}, "values": {"band_gap_eV": 1.08, "gap_type": "indirect", "valence_top_at": "near k = (0.12, 0.4, 0)", "conduction_bottom_at": "near k = (0.23, 0, 0)", "least_direct_gap_eV": 1.53, "least_direct_gap_at": "near k = (0.25, 0, 0.26)", "band_gap_with_spin_orbit_eV": 1.01, "least_direct_gap_with_spin_orbit_eV": 1.42}, "ground_state": {"method": "r²SCAN", "program": "dft", "energy_above_hull_meV_per_atom": 22, "band_gap_eV": 0.71, "band_gap_with_spin_orbit_eV": 0.6, "magnetic_order": "none"}, "run_times": {"this_property": ["HSE06 single point with band energies, 2 runs (6 atoms): 6 s (32 k-points, bands at 4 k-points) and 16 s (180 k-points, bands at 12 k-points) on 16 vCPUs (AMD EPYC).", "HSE06+SOC single point with band energies (6 atoms, 32 k-points, bands at 4 k-points): 63 s on 16 vCPUs (AMD EPYC).", "Together these used 23 vCPU-minutes."]}}